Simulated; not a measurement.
{"what": "the Si 2p and O 1s XPS lines at a defect", "defect": "a dangling bond on Si, backed by three Si (a centre of the Pb family)", "place": "1.0 Å into the Si₀.₇₅Ge₀.₂₅ from interface 1, strained Si₀.₇₅Ge₀.₂₅(110) under SiO₂", "stack": "SiO₂ on strained Si₀.₇₅Ge₀.₂₅(110)", "series": ["XPS lines: the dangling bonds of one stack, in a stack of SiO₂ on strained Si₀.₇₅Ge₀.₂₅(110)", "XPS lines: the dangling bond left at site 121 in a stack of SiO₂ on Si(110), and in stacks of the same bonding, by the channel's share of Ge"], "model": "The clean cell has 231 atoms and is 10.9 × 11.5 Å in the plane. It repeats 19 Å of Si₀.₇₅Ge₀.₂₅ and 12 Å of amorphous SiO₂, with no vacuum. In the plane the Si₀.₇₅Ge₀.₂₅ has r²SCAN's lattice constant of Si (a = 5.444 Å). The alloy has its share of Ge in each plane, at random, but its atoms that bond to the film's anions are all Si, and so are those that bear H. Its band edges are those of a 16-atom cell, which in r²SCAN lay within 0.06 eV (about 10% of the gap) of the mean of six random 64-atom ones. The film is one small, fully bonded network of about 2.3 g/cm³, which stands in for the glass. The channel's atoms with one, two and three bonds to O number 10, 1 and 0 at interface 1, and 10, 0 and 0 at interface 2. The cell has the bonds of a model of SiO₂ on Si(110). That is one of 48 networks that were annealed by switching bonds under a model of springs, with six H atoms on chosen sorts of site. The learned potential PET-MAD relaxed the lowest, and r²SCAN chose among eight for a low energy, a clean gap, a small field in the channel and a usual density. The cell was aged until 47 anneals and pushes with PET-MAD proposed nothing that r²SCAN put 0.01 eV lower. r²SCAN then relaxed its atoms and its period. A real interface has many local structures, and this is only one.", "method": "XPS binding energies by ΔSCF in VASP 6.6.1, with plane waves to 420 eV and PAW potentials, in the screened hybrid HSE06, the meta-GGA r²SCAN and the GGA PBEsol, each self-consistent. A binding energy is the total energy with one core electron taken from one atom, less the ground state's, with the atoms held. The valence electrons relax about the hole. The hole is spherical and has no spin, and the other core electrons are frozen, so there are no multiplets, spin–orbit splittings, satellites or widths. The structures were relaxed beforehand in our DFT code's HSE06. The runs have the one k-point (¼, ¼, ¼). The electron leaves the cell, and the hole's periodic images are removed by this study's own solution of Komsa and Pasquarello's model, with the layers' calculated optical permittivities. That leaves a lone hole at its nearest interface, with the thick layer on each side going on for ever, and with any layer of under 8.5 Å between them as it is. No layer has free carriers. The defect has the lowest form that a search found near its site, from starts that were built by rule or proposed by learned potentials. It's named as it was built, and its bonds show what it became. Only a few of the added and near atoms have a hole. Most near ones were picked for a bond to an added atom or for the largest change of their potential in our DFT code, so they aren't typical. Each charge has the spin that a search for lower electronic states found in our DFT code, and keeps it with the hole. Of the charges that stayed at the defect, those given are up to three that HSE06 has lowest as the Fermi level crosses the gap of Si₀.₇₅Ge₀.₂₅, with the one at its top, and the neutral one of a bare O vacancy. None under −4 was tried, and those over +4 only for some impurities and added protons. The defect's own images are removed by that model too, with static permittivities, and its cell is lined up with the clean stack at the far atoms. The PAW files are Ge_d_GW, H, O and Si_GW. VASP's warning from BRMIX comes once, as a charged cell's run starts from neutral atoms' densities, and is harmless there. Where mixing didn't settle, a run went on by direct minimisation, and any error from FEXCP is that first try's.", "known_errors": "Against measurements, this study's HSE06 values (r²SCAN's at metals) were off on average by 0.32 eV (28.4%) in 55 shifts of atoms at interfaces or defects (with the right sign in 50 of the 51 of 0.3 eV or more), 0.33 eV (12.1%) in 16 shifts between layers (with the right sign in 16 of the 16 of 0.3 eV or more) and 0.42 eV (42% of a typical shift of 1 eV) in 38 lines counted from another element's or from a metal's Fermi level. Our marks are 25% with nine right signs in ten for each of the first two groups, and 0.5 eV for the third. By those, the first misses. Without GeO₂'s values, whose miss led us to change Ge's PAW file, the first group was 0.29 eV (26.6%) off, and the first misses. 49 more measured values have no calculated one. A measured peak's assignment to a bonding is itself often inferred, and some were measured on another shell, as Ga's and Ge's 3d. Of the shifts in the first two groups, Si's 36 were 0.20 eV (10.8%) off; O's 12 were 0.50 eV (32.1%) off. As a test of the frozen core, HSE06's shifts between gas molecules were set against all-electron ΔSCF in PySCF: Si 2p was, on average over 5 shifts, 0.26 eV (12%) too large; O 1s was, on average over 15 shifts, 0.02 eV (1%) off. In r²SCAN, a cell of twice the area moved six shifts in three clean stacks by up to 0.04 eV (4% of a shift of 1 eV), and a 4 × 4 mesh of k-points by up to 0.01. A shift between two layers includes this model's interface dipole. Its error can only be judged from the band offsets, which have the functional's own error too. Over this study's defects the size checks average 0.02, 0.03 and 0.07 eV at charges 0, ±1 and ±2 (about 9, 3 and 6% of the initial-state changes), though far-reaching forms have none. At ±3 and ±4, where few have one, the correction for the defect's images averages 0.4 eV (25%). No higher charge has one, so those are the least sure. ", "notes": ["An unpaired electron splits the lines of the atoms that it lies on, and the values are of the mean.", "No value is given where it wasn't run, as r²SCAN's hole had drawn electrons into an empty level. That is so in HSE06 for Si110 in charge 0.", "No value is given where the hole pulls an empty level under the filled ones, and draws electrons into it, which sudden photoemission need not do. That is so in r²SCAN and PBEsol for Si110 in charge 0."], "conventions": "A shift is positive where the binding energy is higher, and counts from a layer's mean line in the clean stack: Si 2p from that of the Si₀.₇₅Ge₀.₂₅ and O 1s from that of the amorphous SiO₂. A mean line is that of the layer's regular inner atoms, with their mean initial state and the mean screening of up to three of them. A shift's initial-state part is that of the core's Kohn–Sham level in the ground state, and its final-state part is the rest, which comes from how the hole is screened. Each binding energy is calculated as a difference from the same line in a gas, and put on an absolute scale by the measured Si 2p at 107.3 eV in SiH₄ (as given in Ozaki, arXiv:1607.05544, 2016) and O 1s at 539.9 eV in H₂O (as given in Huang, J. Chem. Theory Comput., 20, 7990, 2024). A shift uses no measured value. The valence edge of Si₀.₇₅Ge₀.₂₅ is its bulk's, at the layer's middle in the clean stack, in each functional's own bands, and a crystal's includes spin–orbit coupling. Its distance from this cell's last filled level is our DFT code's, with r²SCAN's for PBEsol. A measurement from the Fermi level is higher by that level's height over the edge. An IAO charge is an atom's charge in our DFT code's intrinsic atomic orbitals, in HSE06, without the hole. Atoms keep their numbers in the clean stack. A depth counts from the plane that divides two layers, which an interface's own atoms can lie on either side of. Both interfaces are strained Si₀.₇₅Ge₀.₂₅(110) under SiO₂. Added atoms follow the last. A change is an atom's binding energy with the defect, less its own in the clean stack. Places in Å count from the defect's centre, with z across the layers. A size check is what a cell of twice the area, relaxed again, would add to a line's initial-state part, going by the potential at that atom in our DFT code's HSE06. The values don't include it.", "mean_lines_of_the_clean_stack": [{"line": "Si 2p", "layer": "Si₀.₇₅Ge₀.₂₅", "inner_atoms": 54, "of_which_a_hole_counts_in_the_mean": 1, "shift_eV": "the zero", "Si 2p binding energy from the valence edge of Si₀.₇₅Ge₀.₂₅, eV": {"HSE06": 99.41, "r²SCAN": 99.53, "PBEsol": 99.83}, "standard_deviation_of_their_initial_state_shifts_in_PBEsol_eV": 0.06, "slope_of_the_layer's_initial_state_shifts_along_z_in_PBEsol_eV_per_nm": 0.01, "part of the line that is screening by the other layers, in the continuum model, eV": 0.02}, {"line": "Si 2p", "layer": "amorphous SiO₂", "inner_atoms": 17, "of_which_a_hole_counts_in_the_mean": 3, "shift_eV": {"HSE06": 3.91, "r²SCAN": 4.02, "PBEsol": 3.64}, "Si 2p binding energy from the valence edge of Si₀.₇₅Ge₀.₂₅, eV": {"HSE06": 103.31, "r²SCAN": 103.55, "PBEsol": 103.47}, "standard_deviation_of_their_initial_state_shifts_in_PBEsol_eV": 0.13, "slope_of_the_layer's_initial_state_shifts_along_z_in_PBEsol_eV_per_nm": 0.03, "part of the line that is screening by the other layers, in the continuum model, eV": -0.26}, {"line": "O 1s", "layer": "amorphous SiO₂", "inner_atoms": 34, "of_which_a_hole_counts_in_the_mean": 3, "shift_eV": "the zero", "O 1s binding energy from the valence edge of Si₀.₇₅Ge₀.₂₅, eV": {"HSE06": 532.33, "r²SCAN": 532.63, "PBEsol": 532.78}, "standard_deviation_of_their_initial_state_shifts_in_PBEsol_eV": 0.12, "slope_of_the_layer's_initial_state_shifts_along_z_in_PBEsol_eV_per_nm": 0.03, "part of the line that is screening by the other layers, in the continuum model, eV": -0.22}], "the_same_atoms_in_the_clean_stack": [{"atom": "Si110", "place": "0.9 Å into the Si₀.₇₅Ge₀.₂₅ from interface 1", "bonds_angstrom": {"H121": 1.492, "Si120": 2.34, "Si111": 2.349, "Si99": 2.362}, "iao_charge": 0.02, "Si 2p shift, eV": {"HSE06": 0.01, "r²SCAN": 0.03, "PBEsol": -0.02}, "parts_of_PBEsol's_shift_eV": {"initial_state": -0.35, "final_state": 0.33}}, {"atom": "O179", "place": "0.4 Å into the amorphous SiO₂ from interface 1", "bonds_angstrom": {"Si137": 1.613, "Si120": 1.653}, "bond_angles_degrees": [138], "iao_charge": -0.89, "O 1s shift, eV": {"HSE06": -0.99, "r²SCAN": -1.0, "PBEsol": -0.99}, "parts_of_PBEsol's_shift_eV": {"initial_state": 0.05, "final_state": -1.04}}], "with_the_defect": [{"charge": "0", "net_spin_moment_mu_B": 1, "hirshfeld_spins_in_dft's_HSE06": {"Si110": 0.57}, "Fermi levels at which our DFT code's HSE06 has it lowest of the charges that stayed at the defect, in eV over the valence edge of Si₀.₇₅Ge₀.₂₅ where that layer comes nearest, in a gap of 0.9 eV": [0.0, 0.64], "place": "1.0 Å into the Si₀.₇₅Ge₀.₂₅ from interface 1", "atoms_with_a_hole": [{"atom": "Si110", "which": "0.0 Å from the defect's centre", "place": "1.0 Å into the Si₀.₇₅Ge₀.₂₅ from interface 1", "bonds_angstrom": {"Si120": 2.324, "Si111": 2.335, "Si99": 2.339}, "bond_angles_degrees": [110, 111, 112], "iao_charge": -0.1, "size_check_eV": 0.0}, {"atom": "O179", "which": "3.3 Å from the defect's centre", "place": "0.4 Å into the amorphous SiO₂ from interface 1", "bonds_angstrom": {"Si137": 1.614, "Si120": 1.65}, "bond_angles_degrees": [138], "iao_charge": -0.89, "O 1s shift, eV": {"HSE06": -0.99, "r²SCAN": -1.01, "PBEsol": -1.02}, "parts_of_PBEsol's_shift_eV": {"initial_state": 0.05, "final_state": -1.07}, "change_eV": {"HSE06": 0.0, "r²SCAN": -0.01, "PBEsol": -0.03}, "parts_of_PBEsol's_change_eV": {"initial_state": 0.0, "final_state": -0.03}, "size_check_eV": 0.0}], "near_atoms_angstrom": {"Si110": [0.0, 0.0, 0.0], "Si120": [1.29, 1.93, 0.08], "Si111": [1.29, -1.94, 0.07], "Si99": [-1.38, -0.01, -1.89], "O179": [2.24, 1.91, 1.43], "O170": [2.27, -2.0, 1.39], "Si98": [2.59, 1.91, -1.89], "Si102": [2.6, -1.91, -1.89], "Si115": [-0.16, -3.76, 0.23], "Si114": [-0.12, 3.8, 0.06], "Si100": [-2.8, -1.88, -1.81], "Si86": [-0.1, -0.01, -3.85], "Si97": [-2.69, 1.92, -2.0], "O227": [-1.03, -3.46, 1.61], "O186": [-3.1, 2.15, 1.34], "O226": [-1.04, 3.79, 1.42], "O197": [-3.29, -2.14, 1.48]}, "PBEsol's initial-state changes of the near atoms' lines, with no hole, eV": {"Si110 2p": 0.11, "Si120 2p": 0.02, "Si111 2p": 0.03, "Si99 2p": 0.0, "O179 1s": 0.0, "O170 1s": 0.0, "Si98 2p": 0.02, "Si102 2p": 0.03, "Si115 2p": 0.0, "Si114 2p": 0.0, "Si100 2p": -0.01, "Si86 2p": 0.0, "Si97 2p": -0.01, "O227 1s": -0.01, "O186 1s": -0.01, "O226 1s": -0.01, "O197 1s": -0.01}}, {"charge": "−1", "net_spin_moment_mu_B": 0, "Fermi levels at which our DFT code's HSE06 has it lowest of the charges that stayed at the defect, in eV over the valence edge of Si₀.₇₅Ge₀.₂₅ where that layer comes nearest, in a gap of 0.9 eV": [0.65, 0.9], "place": "0.6 Å into the Si₀.₇₅Ge₀.₂₅ from interface 1", "atoms_with_a_hole": [{"atom": "Si110", "which": "0.0 Å from the defect's centre", "place": "0.6 Å into the Si₀.₇₅Ge₀.₂₅ from interface 1", "bonds_angstrom": {"Si120": 2.347, "Si111": 2.36, "Si99": 2.368}, "bond_angles_degrees": [99, 100, 101], "iao_charge": -0.35, "Si 2p shift, eV": {"HSE06": -1.54, "r²SCAN": -1.49, "PBEsol": -1.32}, "parts_of_PBEsol's_shift_eV": {"initial_state": -1.38, "final_state": 0.06}, "change_eV": {"HSE06": -1.55, "r²SCAN": -1.52, "PBEsol": -1.3}, "parts_of_PBEsol's_change_eV": {"initial_state": -1.03, "final_state": -0.27}, "size_check_eV": 0.0}, {"atom": "O179", "which": "3.3 Å from the defect's centre", "place": "0.4 Å into the amorphous SiO₂ from interface 1", "bonds_angstrom": {"Si137": 1.605, "Si120": 1.668}, "bond_angles_degrees": [140], "iao_charge": -0.9, "O 1s shift, eV": {"HSE06": -1.55, "r²SCAN": -1.53, "PBEsol": -1.45}, "parts_of_PBEsol's_shift_eV": {"initial_state": -0.42, "final_state": -1.03}, "change_eV": {"HSE06": -0.56, "r²SCAN": -0.53, "PBEsol": -0.46}, "parts_of_PBEsol's_change_eV": {"initial_state": -0.47, "final_state": 0.01}, "size_check_eV": 0.0}], "near_atoms_angstrom": {"Si110": [0.0, 0.0, 0.0], "Si120": [1.48, 1.8, -0.28], "Si111": [1.47, -1.82, -0.27], "Si99": [-1.04, -0.01, -2.13], "O179": [2.48, 1.88, 1.06], "O170": [2.49, -1.98, 1.03], "Si115": [0.11, -3.73, -0.13], "O186": [-2.9, 2.19, 1.0], "Si114": [0.16, 3.76, -0.3], "O227": [-0.8, -3.48, 1.24], "Si100": [-2.51, -1.85, -2.16], "Si97": [-2.41, 1.88, -2.34], "O197": [-3.08, -2.15, 1.13], "O226": [-0.79, 3.77, 1.05], "Si98": [2.81, 1.9, -2.22], "Si102": [2.82, -1.9, -2.21], "Si86": [0.13, -0.01, -4.16]}, "PBEsol's initial-state changes of the near atoms' lines, with no hole, eV": {"Si110 2p": -1.03, "Si120 2p": -0.52, "Si111 2p": -0.48, "Si99 2p": -0.46, "O179 1s": -0.47, "O170 1s": -0.44, "Si115 2p": -0.38, "O186 1s": -0.35, "Si114 2p": -0.39, "O227 1s": -0.36, "Si100 2p": -0.33, "Si97 2p": -0.33, "O197 1s": -0.33, "O226 1s": -0.35, "Si98 2p": -0.38, "Si102 2p": -0.36, "Si86 2p": -0.39}}], "agreement_of_the_functionals_on_the_changes": {"margin": 0.1, "all methods": {"on_each_atom's_sign": {"agree": 2, "disagree": 0, "too_close_to_tell": 1}, "on_each_pair's_order": {"agree": 3, "disagree": 0}}, "r²SCAN against HSE06": {"on_each_atom's_sign": {"agree": 2, "disagree": 0, "too_close_to_tell": 1}, "on_each_pair's_order": {"agree": 3, "disagree": 0}, "mean_difference": 0.0167, "mean_absolute_difference_as_percent_of_the_mean_size": 3.3, "mean_absolute_difference_in_changes_between_atoms_as_percent_of_their_mean_size": 2.6}, "PBEsol against HSE06": {"on_each_atom's_sign": {"agree": 2, "disagree": 0, "too_close_to_tell": 1}, "on_each_pair's_order": {"agree": 3, "disagree": 0}, "mean_difference": 0.107, "mean_absolute_difference_as_percent_of_the_mean_size": 18.0, "mean_absolute_difference_in_changes_between_atoms_as_percent_of_their_mean_size": 18.1}}, "median minutes for one hole on 32 CPUs, with each functional starting from the last one's orbitals": {"PBEsol": 4.0, "r²SCAN": 5.4, "HSE06": 23.5}, "run_times": ["single points of the ground state in VASP, in PBEsol, then r²SCAN, then HSE06, 3 runs (230 to 231 atoms): 2,427 to 4,412 s each on 32 vCPUs (AMD EPYC, Intel Xeon).", "single points with a core hole in VASP, in PBEsol, then r²SCAN, then HSE06, 12 runs (230 to 231 atoms): 1,481 to 3,478 s each on 32 vCPUs (AMD EPYC, Intel Xeon).", "single points with a core hole in VASP, in PBEsol, then r²SCAN (230 atoms): 884 s on 32 vCPUs (Intel Xeon)."]}